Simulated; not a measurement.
{"formula": "Ti2MnFePt2Ga2", "space_group": "P-4m2", "property": "electric field gradients and quadrupole couplings", "method": {"name": "r²SCAN", "program": "dft", "known_error": "These runs use the DFT code's usual PAW data, as the ground state did."}, "notes": ["The gradients are for atoms at rest. Vzz is the tensor's principal value of largest size. A coupling is the size of eQVzz/h, for the isotope's tabulated quadrupole moment Q (Stone, IAEA, INDC(NDS)-0833, 2021). A site's number counts its element's sites in the structure's order.", "Spin–orbit coupling is left out, which can move the gradients at and beside Pt. In our tests it moved some heavy elements' by next to nothing, and Bi's in Bi₂Se₃ by over half.", "The gradients are those of the magnetic state, whose order, uneven filling of the orbitals or slight distortion can give a site a gradient or an asymmetry that the structure's symmetry forbids. Where it makes a site's atoms differ, the largest is given. An NQR line leaves out the hyperfine field of that order, which would split it.", "The remaining notes are on the crystal's structure and ground state.", "r²SCAN puts the magnetic metals Cr, Fe and Co too low in energy beside many of their compounds, so one that has been made can seem unstable, most of all where that element is among its competing phases.", "r²SCAN can give a metal moments that are too large, or that the real one lacks, and can choose the wrong order."], "caution": "Some of these results are doubtful; see the notes after them.", "values": {"sites": {"Ti": {"Vzz_1e21_V_per_m2": -0.88, "asymmetry": 0.29, "isotope": "49Ti", "quadrupole_coupling_size_MHz": 5.28, "highest_NQR_line_MHz": 1.12}, "Mn": {"Vzz_1e21_V_per_m2": 0.21, "asymmetry": 0.0, "isotope": "55Mn", "quadrupole_coupling_size_MHz": 1.67, "highest_NQR_line_MHz": 0.501}, "Fe": {"Vzz_1e21_V_per_m2": -0.05, "asymmetry": 0.0}, "Pt1": {"Vzz_1e21_V_per_m2": 0.53, "asymmetry": 0.0, "Vzz_axis": "along c"}, "Pt2": {"Vzz_1e21_V_per_m2": 1.64, "asymmetry": 0.0, "Vzz_axis": "along c"}, "Ga": {"Vzz_1e21_V_per_m2": 1.23, "asymmetry": 0.22, "isotope": "69Ga", "quadrupole_coupling_size_MHz": 5.1, "highest_NQR_line_MHz": 2.57}}}, "structure": {"cell": {"a": 4.268, "c": 6.345}, "sites": [["Ti", "2g", 0, 0.5, 0.2612], ["Mn", "1a", 0, 0, 0], ["Fe", "1c", 0.5, 0.5, 0.5], ["Pt", "1b", 0.5, 0.5, 0], ["Pt", "1d", 0, 0, 0.5], ["Ga", "2g", 0, 0.5, 0.7441]], "relaxed_in": "r²SCAN", "starting_structure": "a calculated one from the Open Quantum Materials Database"}, "ground_state": {"method": "r²SCAN", "program": "dft", "energy_above_hull_meV_per_atom": 88, "magnetic_order": "ferrimagnetic"}, "notes_on_the_results": {"notes": ["By Löwdin's projections in the DFT code, Pt1's d orbitals hold 8.93 electrons, and dxy + dx²−y² − (dxz + dyz)/2 − dz² is 0.00, with z along the axis of Vzz; Pt2's d orbitals hold 8.88 electrons, and dxy + dx²−y² − (dxz + dyz)/2 − dz² is −0.01, with z along the axis of Vzz. These counts move charge from anions to cations, so they compare only between sites with like neighbours, and to about 0.03 electron. A positive imbalance makes Vzz more positive, but uneven p orbitals, which aren't counted, often outweigh it.", "The gradient at Pt1 and Pt2 is what is left of large parts that cancel.", "At Ti, Mn, Fe and Ga, a coarser mesh of k-points may change the gradient by up to a quarter, or by 0.04 × 10²¹ V/m² where it is small.", "We haven't compared a gradient at Pt1 and Pt2 with measurement, so the known error doesn't cover it."]}, "run_times": {"this_property": ["r²SCAN single point with electric field gradients (8 atoms, 3,528 k-points, spin-polarised): 58 s on 16 vCPUs (Intel Xeon).", "r²SCAN single point with electric field gradients on a coarser k-mesh as a check (8 atoms, 1,620 k-points, spin-polarised): 2.9 min on 4 vCPUs (Intel Xeon).", "r²SCAN single point (8 atoms, 720 k-points, spin-polarised): 2.5 min on 4 vCPUs (AMD EPYC).", "Together these used 37 vCPU-minutes."]}}